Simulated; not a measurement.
{"formula": "C6H4BrCu2N5", "space_group": "Cc", "property": "electric field gradients and quadrupole couplings", "method": {"name": "r²SCAN+rVV10", "program": "dft", "known_error": "In our tests on 74 crystals, 83 quadrupole couplings of various elements lay typically 10% from the measured ones, and within 25% four times in five, though small ones can be far off."}, "notes": ["The gradients are for atoms at rest. Vzz is the tensor's principal value of largest size. A coupling is the size of eQVzz/h, for the isotope's tabulated quadrupole moment Q (Stone, IAEA, INDC(NDS)-0833, 2021). A site's number counts its element's sites in the structure's order.", "Our tests had no ²H, and no ¹⁴N in a molecule. Where water or a CH₃, NH₃ or NH₄ group turns, a measured coupling is an average, and can be far smaller.", "The remaining notes are on the crystal's structure and ground state.", "r²SCAN binds monovalent Cu in halides too weakly against divalent Cu and the metal, by 0.3 to 0.5 eV for each Cu atom in our tests against measurement. So it makes the real CuCl, CuBr and CuI unstable, and halides with less Cu too stable.", "r²SCAN+rVV10 puts Cu's and Ag's filled d levels too high, so such a compound's gap is typically 0.6 to 1.1 eV too narrow, and can close."], "caution": "Some of these results are doubtful; see the notes after them.", "values": {"sites": {"Cu1": {"Vzz_1e21_V_per_m2": -7.45, "asymmetry": 0.78, "Vzz_axis": "along c", "isotope": "63Cu", "quadrupole_coupling_size_MHz": 39.7, "highest_NQR_line_MHz": 21.8}, "Cu2": {"Vzz_1e21_V_per_m2": 10.7, "asymmetry": 0.99, "isotope": "63Cu", "quadrupole_coupling_size_MHz": 56.8, "highest_NQR_line_MHz": 32.8}, "C1": {"Vzz_1e21_V_per_m2": 3.23, "asymmetry": 0.96}, "C2": {"Vzz_1e21_V_per_m2": 2.89, "asymmetry": 0.92}, "C3": {"Vzz_1e21_V_per_m2": 2.81, "asymmetry": 0.16}, "C4": {"Vzz_1e21_V_per_m2": 3.05, "asymmetry": 0.27}, "C5": {"Vzz_1e21_V_per_m2": 3.05, "asymmetry": 0.55}, "C6": {"Vzz_1e21_V_per_m2": -1.55, "asymmetry": 0.43}, "N1": {"Vzz_1e21_V_per_m2": -5.81, "asymmetry": 0.13, "isotope": "14N", "quadrupole_coupling_size_MHz": 2.87, "highest_NQR_line_MHz": 2.24}, "N2": {"Vzz_1e21_V_per_m2": -8.79, "asymmetry": 0.4, "isotope": "14N", "quadrupole_coupling_size_MHz": 4.34, "highest_NQR_line_MHz": 3.69}, "N3": {"Vzz_1e21_V_per_m2": -5.95, "asymmetry": 0.98, "isotope": "14N", "quadrupole_coupling_size_MHz": 2.94, "highest_NQR_line_MHz": 2.93}, "N4": {"Vzz_1e21_V_per_m2": -6.19, "asymmetry": 0.99, "isotope": "14N", "quadrupole_coupling_size_MHz": 3.06, "highest_NQR_line_MHz": 3.05}, "N5": {"Vzz_1e21_V_per_m2": 6.84, "asymmetry": 0.53, "isotope": "14N", "quadrupole_coupling_size_MHz": 3.38, "highest_NQR_line_MHz": 2.98}, "H1": {"Vzz_1e21_V_per_m2": 2.7, "asymmetry": 0.09, "isotope": "2H", "quadrupole_coupling_size_MHz": 0.187, "highest_NQR_line_MHz": 0.145}, "H2": {"Vzz_1e21_V_per_m2": 2.76, "asymmetry": 0.07, "isotope": "2H", "quadrupole_coupling_size_MHz": 0.19, "highest_NQR_line_MHz": 0.146}, "H3": {"Vzz_1e21_V_per_m2": 2.86, "asymmetry": 0.06, "isotope": "2H", "quadrupole_coupling_size_MHz": 0.198, "highest_NQR_line_MHz": 0.151}, "H4": {"Vzz_1e21_V_per_m2": 2.69, "asymmetry": 0.07, "isotope": "2H", "quadrupole_coupling_size_MHz": 0.186, "highest_NQR_line_MHz": 0.142}, "Br": {"Vzz_1e21_V_per_m2": -8.69, "asymmetry": 0.6, "isotope": "79Br", "quadrupole_coupling_size_MHz": 64.9, "highest_NQR_line_MHz": 34.3}}}, "structure": {"cell": {"a": 19.565, "b": 3.679, "c": 11.498, "beta": 103.43}, "sites": [["Cu", "4a", 0, 0.03, 0], ["Cu", "4a", 0.0977, 0.1493, 0.8151], ["C", "4a", 0.2143, 0.0437, 0.7173], ["C", "4a", 0.2446, 0.3288, 0.9006], ["C", "4a", 0.2809, 0.0932, 0.6996], ["C", "4a", 0.3131, 0.3812, 0.8909], ["C", "4a", 0.3318, 0.2717, 0.7863], ["C", "4a", 0.3985, 0.3556, 0.7577], ["N", "4a", 0.1949, 0.1678, 0.8152], ["N", "4a", 0.4055, 0.325, 0.645], ["N", "4a", 0.4576, 0.4885, 0.8289], ["N", "4a", 0.4693, 0.4424, 0.646], ["N", "4a", 0.5017, 0.4612, 0.2565], ["H", "4a", 0.1743, 0.0954, 0.1516], ["H", "4a", 0.227, 0.4283, 0.9776], ["H", "4a", 0.2936, -0.0025, 0.6181], ["H", "4a", 0.3497, 0.5197, 0.9624], ["Br", "4a", 0.0906, 0.4694, 0.5059]], "relaxed_in": "r²SCAN+rVV10", "starting_structure": "a measured one from the Crystallography Open Database"}, "ground_state": {"method": "r²SCAN+rVV10", "program": "dft", "energy_above_hull_meV_per_atom": 268, "magnetic_order": "none"}, "notes_on_the_results": {"notes": ["By Löwdin's projections, Cu1's d orbitals hold 9.76 electrons, and dxy + dx²−y² − (dxz + dyz)/2 − dz² is +0.10, with z along the axis of Vzz; Cu2's d orbitals hold 9.72 electrons, and dxy + dx²−y² − (dxz + dyz)/2 − dz² is −0.04, with z along the axis of Vzz. These counts move charge from anions to cations, so they compare only between sites with like neighbours, and to about 0.03 electron. A positive imbalance makes Vzz more positive, but uneven p orbitals, which aren't counted, often outweigh it.", "Where the asymmetry is near 1, Vzz's sign and axis say little."]}, "run_times": {"this_property": ["r²SCAN+rVV10 single point with electric field gradients (36 atoms, 120 k-points): 31 s on 16 vCPUs (AMD EPYC).", "r²SCAN+rVV10 single point (36 atoms, 120 k-points): 59 s on 16 vCPUs (AMD EPYC).", "Together these used 24 vCPU-minutes."]}}